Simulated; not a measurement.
{"formula": "C5H9N2O8Y", "space_group": "C222_1", "property": "band gap under pressure", "method": {"name": "r²SCAN+rVV10, from cells of slightly less and more volume with the shape and atoms relaxed, at 0 K", "program": "dft", "known_error": "In our tests of r²SCAN on nine mostly stiff crystals without moments, the gap's dE/d ln V was on average 1.0 eV from the measured one and its dE/dP 7 meV per GPa, though a soft crystal's error per GPa can be many times that."}, "notes": ["The remaining notes are on the crystal's structure and ground state.", "The gap in r²SCAN+rVV10 is typically 20 to 30% too narrow, by our tests."], "caution": "Some of these results are doubtful; see the notes after them.", "values": {"gap_slope_with_pressure_meV_per_GPa": null, "gap_slope_with_log_volume_eV": null, "least_direct_gap_slope_with_log_volume_eV": 0.52, "hydrostatic_bulk_modulus_GPa": 40.8}, "structure": {"cell": {"a": 6.623, "b": 18.414, "c": 8.37}, "sites": [["N", "8c", 0.1401, 0.0604, 0.3333], ["H", "4a", 0.2567, 0, 0], ["H", "4b", 0, 0.1524, 0.25], ["H", "4b", 0, 0.8132, 0.25], ["H", "8c", 0.1586, 0.0054, 0.3275], ["H", "8c", 0.1954, 0.2101, 0.0503], ["H", "8c", 0.237, 0.0911, 0.3996], ["Y", "4b", 0, 0.3568, 0.25], ["C", "4a", 0.4234, 0, 0], ["C", "4b", 0, 0.0933, 0.25], ["C", "4b", 0, 0.873, 0.25], ["C", "8c", 0.2297, 0.2565, 0.971], ["O", "8c", 0.0141, 0.4495, 0.0699], ["O", "8c", 0.1651, 0.0951, 0.7738], ["O", "8c", 0.1748, 0.3183, 0.0161], ["O", "8c", 0.1787, 0.2559, 0.3426]], "relaxed_in": "r²SCAN+rVV10", "starting_structure": "a measured one from the Crystallography Open Database"}, "ground_state": {"method": "r²SCAN+rVV10", "program": "dft", "energy_above_hull_meV_per_atom": 124, "band_gap_eV": 5.1, "magnetic_order": "none"}, "notes_on_the_results": {"notes": ["With 2% less and more volume (steps of 0.02 in ln V), and the shape and atoms relaxed, the pressure changes by +0.84 and −0.80 GPa, which is a bulk modulus of 40.8 GPa. Each 1% of volume changes a by 0.27%, b by −0.07% and c by 0.80%.", "The r²SCAN+rVV10 gap changes by −23 meV when squeezed and by +14 meV when stretched. Those make no single slope. The squeezed side alone gives a dE/d ln V of 1.13 eV and the stretched side 0.69, and neither counts as a result.", "The least direct gap changes by −14 meV when squeezed and by +6 meV when stretched, so its dE/d ln V is 0.52 eV and its dE/dP is −12.6 meV per GPa. The two sides differ, so that slope is rough.", "Its elastic constants didn't settle whether the structure is mechanically stable, and these results are for it with its symmetry kept.", "A slope of under 1 eV in the volume is within the method's error, so even its sign is unsure."]}, "run_times": {"this_property": ["r²SCAN+rVV10 relaxation in a fixed cell, 8 runs (50 atoms, 72 k-points): from 22 s (1 step) to 83 s (8 steps) on 16 vCPUs (AMD EPYC), summing to 6.4 min.", "r²SCAN+rVV10 single point with band energies, 3 runs (50 atoms, 24 k-points, bands at 18 k-points): 10 to 19 s each on 16 vCPUs (AMD EPYC), summing to 43 s.", "Together these used 1.9 vCPU-hours."]}}